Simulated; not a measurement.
{"formula": "FeZrCl6", "space_group": "C2/c", "property": "one free layer's structure and bands, and the energy to peel it off the crystal", "method": {"name": "r²SCAN+U+rVV10 (U = 2.5 eV on Fe), with HSE06 for the gap that is marked so", "program": "dft", "known_error": "Layers with moments or a Hubbard U are all but untested against measurement, and in our tests of r²SCAN+rVV10 on others its exfoliation energies lay within the wide scatter of measurements for three crystals and 35% under the one measurement for a fourth, the gaps of 11 monolayers were on average a fifth narrower than tunnelling spectra give on a substrate (which itself narrows them), and the ionisation energies of three dichalcogenides were within 0.15 eV of the usual values on a substrate, so that with the narrow gaps their affinities came out 0.4 to 0.6 eV too large, while wide-gap BN's ionisation energy was 1.5 eV too small. Those tests were all without HSE06."}, "notes": ["The layer's gap and levels depend on the Hubbard U, and on the program: in our tests on three such layers, two programs' gaps differed by 0.03 to 0.5 eV.", "The layer's values leave out spin–orbit coupling.", "The free layer keeps the order of spins that it has within the crystal, though the crystal as a whole is antiferromagnetic, and no other was tried.", "The shortest contact between the crystal's layers is Cl–Cl.", "The layer was relaxed with about 14 Å of vacuum between its images, keeping its symmetry, and wasn't tested for distortions or unstable vibrations. Its cell is converged to about 0.3% by its stress, with any steps made between relaxations in fixed cells.", "The space group and the ground state are the bulk crystal's, as are the sizes of the errors in the later notes, though their warnings about the method hold for the layer too.", "The remaining notes are on the crystal's structure and ground state.", "The crystal's structure is within 0.1 Å of space group P-31c.", "In our tests on five chlorides and bromides, the gap in r²SCAN with a U was up to 1.5 eV too narrow.", "r²SCAN+U+rVV10 can choose the wrong magnetic order, or give one to a crystal that really has none.", "With a U, an order of the d orbitals can distort a crystal far more than it really does."], "caution": "Some of these results are doubtful; see the notes after them.", "structure": {"free_layer": {"layer_group_in_its_standard_setting": "c211", "cell": {"a": 6.3, "b": 6.3, "gamma": 119.99}, "columns": ["element", "x", "y", "height_Å", "moment_within_its_sphere_μB"], "atoms": [["Fe", 0.9991, 0.0009, 0.0, 3.61], ["Zr", 0.3351, 0.6649, 0.0, 0.0], ["Cl", 0.6612, 0.6874, -1.448, 0.03], ["Cl", 0.0175, 0.3331, -1.406, 0.03], ["Cl", 0.3097, 0.9776, -1.404, 0.04], ["Cl", 0.0224, 0.6903, 1.404, 0.04], ["Cl", 0.6669, 0.9825, 1.406, 0.03], ["Cl", 0.3126, 0.3388, 1.448, 0.03]], "relaxed_in": "r²SCAN+U+rVV10 (U = 2.5 eV on Fe)"}, "bulk_crystal": {"cell": {"a": 6.286, "b": 10.877, "c": 11.71, "beta": 90.19}, "sites": [["Fe", "4e", 0, 0.0005, 0.25], ["Zr", "4e", 0, 0.3366, 0.25], ["Cl", "8f", 0.1466, 0.1677, 0.3698], ["Cl", "8f", 0.1738, 0.49, 0.3731], ["Cl", "8f", 0.175, 0.1577, 0.8698]], "relaxed_in": "r²SCAN+U+rVV10 (U = 2.5 eV on Fe)", "starting_structure": "a measured one from the Crystallography Open Database"}}, "values": {"exfoliation_energy_meV_per_Å2": 11.7, "exfoliation_energy_meV_per_atom": 50, "layer_band_gap_eV": 2.76, "layer_gap_is_direct": null, "layer_least_direct_gap_within_one_spin_eV": 2.77, "layer_least_direct_gap_at": "a point 0.8 of the way from Γ to K", "layer_band_gap_hse06_eV": 3.29, "layer_ionisation_energy_eV": 7.18, "layer_electron_affinity_eV": 4.42, "layer_magnetic_order": "ferromagnetic", "layer_net_moment_μB_per_formula_unit": 4.0, "layer_thickness_between_outermost_nuclei_Å": 2.9, "layer_strain_when_freed_percent": {"least": 0.2, "greatest": 0.3}, "layer_spacing_in_the_crystal_Å": 5.85, "shortest_contact_between_layers_Å": 3.64}, "ground_state": {"method": "r²SCAN+U+rVV10", "program": "dft", "energy_above_hull_meV_per_atom": 0, "magnetic_order": "antiferromagnetic", "kind_of_order_is_decided_in_this_method": false}, "notes_on_the_results": {"notes": ["The layer's gap comes out indirect, with its valence top at a point 0.7 of the way from Γ to K and its conduction bottom at a point 0.9 of the way from Γ to K, but by under 0.1 eV, too little for the method to settle.", "In HSE06, by the DFT code, at the same positions and without spin–orbit coupling, the layer's gap is 3.29 eV. The crystal's gap in HSE06 is 3.27 eV.", "Its electrons with a Hubbard U keep the orbitals that they fill in the crystal.", "The remaining notes are on the crystal's structure and ground state.", "The crystal's relaxation began in space group P-31c with 16 atoms in the primitive cell, and didn't keep that symmetry.", "The magnetic order is undecided, since the lowest states are too close to rank with confidence.", "The gap depends on the order: in r²SCAN+U+rVV10 and on the same k-points, another state, with a net moment of 4.0 μB per formula unit, has a gap that is 0.06 eV narrower."]}, "run_times": {"this_property": ["r²SCAN+U+rVV10 single point, 6 runs (16 atoms, 48 k-points, spin-polarised): 17 to 47 s each on 16 vCPUs (AMD EPYC), summing to 3.3 min.", "r²SCAN+U+rVV10 single point, 2 runs (8 atoms, 16 k-points, spin-polarised, cell with vacuum): 44 to 53 s each on 4 vCPUs (AMD EPYC).", "r²SCAN+U+rVV10 relaxation in a fixed cell, 4 runs (8 atoms, 16 k-points, spin-polarised, cell with vacuum): from 16 s (4 steps) to 22 s (5 steps) on 16 vCPUs (AMD EPYC), summing to 74 s.", "r²SCAN+U+rVV10 single point with band energies, 2 runs (8 atoms, 16 k-points, spin-polarised, cell with vacuum): 24 s (bands at 33 k-points) and 35 s (bands at 42 k-points) on 16 vCPUs (AMD EPYC).", "HSE06 single point with band energies, 2 runs (spin-polarised): 62 s (8 atoms, 12 k-points, bands at 4 k-points, cell with vacuum) and 1.7 min (16 atoms, 24 k-points, bands at 3 k-points) on 16 vCPUs (AMD EPYC).", "Together these used 2.3 vCPU-hours."]}}